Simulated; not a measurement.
{"formula": "Ca3Al2(SeO3)6", "space_group": "R-3c", "property": "refractive index and optical absorption", "method": {"name": "r²SCAN by independent particles, moved to HSE06's gap, without excitons, local fields, phonons or spin–orbit coupling", "program": "dft", "known_error": "In our tests on 54 crystals with direct gaps over 1.2 eV, it missed the refractive index measured below the gap by 3% on average, while Abbe numbers were about a quarter too high, and absorption near the edge was often only half the measured."}, "notes": ["Local fields, which are strong in a molecule or a molecular ion, would lower the index most along its bonds, and can halve the birefringence.", "The remaining notes are on the crystal's structure and ground state.", "The gap in r²SCAN is typically 20 to 30% too narrow, by our tests."], "values": {"refractive_index_at_long_wavelengths": 1.83, "electronic_permittivity": 3.35, "refractive_index_at_589_nm": 1.86, "refractive_index_at_589_nm_by_polarisation": {"across c": 1.91, "along c": 1.77}, "birefringence_at_long_wavelengths": 0.131, "birefringence_at_589_nm": 0.14, "abbe_number": 40, "onset_of_direct_absorption_at_1_per_μm_eV": 5.58, "onset_above_band_gap_eV": 0.25, "onset_of_direct_absorption_at_10_per_μm_eV": 5.92, "direct_absorption_at_589_nm_per_μm": 0, "efficiency_of_an_ideal_solar_cell_0.5_μm_thick_by_direct_absorption_percent": 0.0}, "structure": {"cell": {"a": 8.452, "c": 38.106}, "sites": [["Ca", "18e", 0.4112, 0, 0.25], ["Al", "6a", 0, 0, 0.25], ["Al", "6b", 0, 0, 0], ["Se", "36f", 0.0058, 0.2905, 0.8039], ["O", "36f", 0.0504, 0.1982, 0.0305], ["O", "36f", 0.057, 0.2263, 0.3899], ["O", "36f", 0.0925, 0.213, 0.2207]], "relaxed_in": "r²SCAN", "starting_structure": "a guess, made by putting other elements into another crystal's structure, and relaxing or resizing it with learned potentials"}, "ground_state": {"method": "r²SCAN", "program": "dft", "energy_above_hull_meV_per_atom": 0, "magnetic_order": "none"}, "notes_on_the_results": {"notes": ["Every transition is moved up by 0.98 eV, which makes the least direct gap 5.36 eV, as in HSE06. The band gap in HSE06 is 5.32 eV, and without phonons nothing is absorbed between the two.", "The transition across r²SCAN's least direct gap, at Γ, is forbidden or nearly so: its Kane energy 2|p|²/m is under 0.01 eV. The first transition at that point whose mean Kane energy is 1 eV or more lies 0.54 eV higher.", "The polarisations' onsets lie close together: their spread, from where one reaches 1 per μm to where all do, is 0.02 eV.", "Up to 12 eV, the mean ε₂, smoothed by 0.1 eV, has peaks of 3.5 at 7.8 eV, 3.5 at 9.2 eV and 3.7 at 11.0 eV.", "The onsets share the error of HSE06's gap. In our tests on crystals other than halides to which it gave 4 to 6 eV, HSE06 missed 14 measured band gaps by 0.4 eV on average, nearly always too narrow, and 28 edges of absorption by as much, either way."]}, "run_times": {"this_property": ["HSE06 single point with band energies (58 atoms, 16 k-points, bands at 2 k-points): 55 s on 32 vCPUs (AMD EPYC).", "r²SCAN single point with independent-particle optics (58 atoms, 25 k-points, 439 bands, k·p interpolation between the k-points): 45 s on 16 vCPUs (AMD EPYC).", "r²SCAN single point with independent-particle optics (58 atoms, 25 k-points, 1 k-point for the optics, 128 empty bands): 27 s on 16 vCPUs (Intel Xeon).", "Together these used 49 vCPU-minutes."]}}